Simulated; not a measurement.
{"formula": "CuTaS3", "space_group": "Pnma", "property": "Seebeck coefficient against doping and temperature", "of": {"carriers": "holes"}, "method": {"name": "Boltzmann equation at a constant relaxation time, on r²SCAN's bands with spin–orbit coupling", "program": "The DFT code and BoltzTraP2 26.3.1", "known_error": "In our tests on 18 doped crystals with gaps under 1 eV in r²SCAN, it missed 76 measured coefficients by 24 μV/K in the median, and nine in ten by under 100. Our checks add no k-points between the lines that a note describes, so a value can occasionally be off by several times what they show, above all where many bands cross near an edge, as in a supercell."}, "notes": ["The undoped values hang on the gap, and the coefficient above all on the assumption that electrons and holes have the same relaxation time. At 300 K they hold only for a perfect crystal, since a real one's defects can outnumber so few carriers.", "Each mass is that of one parabolic band with as many holes and the same conductivity or Seebeck coefficient. Those are of the holes alone, and count the undoped crystal's own among them.", "The values without an axis are for grains of all orientations side by side.", "While one sign of carrier conducts, the coefficient depends on how the relaxation time changes with energy, and not on its length. The second set of values has scattering in proportion to the density of states, which in doped crystals missed measurements by more, nearly always falling short, and sometimes had the wrong sign.", "Doping only moves the Fermi level in the static crystal's bands, which is crude at 10²¹ per cm³. Phonon drag and polarons are left out, and whether the crystal can be so doped or so heated isn't calculated.", "The remaining notes are on the crystal's structure and ground state.", "r²SCAN puts Cu's and Ag's filled d levels too high, so such a compound's gap is typically 0.6 to 1.1 eV too narrow, and can close."], "caution": "Some of these results are doubtful; see the notes after them.", "values": {"net_doping_per_cm3": [1e+18, 1e+19, 1e+20, 1e+21], "seebeck_coefficient_microvolt_per_K": {"300 K": [632, 434, 242, 89], "600 K": [253, 507, 327, 142], "900 K": [-11, 134, 352, 182]}, "seebeck_coefficient_with_scattering_by_density_of_states_microvolt_per_K": {"300 K": [593, 395, 202, 54], "600 K": [139, 456, 280, 101], "900 K": [-129, 7, 296, 138]}, "seebeck_coefficient_by_axis_microvolt_per_K": {"a": {"300 K": [613, 415, 220, 57], "600 K": [472, 480, 289, 101], "900 K": [257, 328, 320, 133]}, "b": {"300 K": [670, 473, 283, 117], "600 K": [85, 535, 366, 170], "900 K": [-123, 30, 371, 206]}, "c": {"300 K": [635, 437, 242, 87], "600 K": [358, 520, 336, 162], "900 K": [163, 285, 387, 215]}}, "conductivity_over_relaxation_time_1e18_per_ohm_m_s": {"300 K": [0.017, 0.17, 1.7, 16], "600 K": [0.036, 0.16, 1.5, 14], "900 K": [0.39, 0.41, 1.4, 13]}, "conductivity_over_relaxation_time_by_axis_1e18_per_ohm_m_s": {"a": {"300 K": [0.032, 0.32, 3.0, 21], "600 K": [0.043, 0.23, 2.2, 17], "900 K": [0.31, 0.37, 1.7, 13]}, "b": {"300 K": [0.016, 0.16, 1.7, 24], "600 K": [0.059, 0.21, 2.1, 24], "900 K": [0.81, 0.78, 2.3, 23]}, "c": {"300 K": [0.0027, 0.027, 0.27, 2.4], "600 K": [0.0054, 0.026, 0.25, 2.4], "900 K": [0.054, 0.061, 0.25, 2.4]}}, "undoped_seebeck_coefficient_microvolt_per_K": {"300 K": -68, "600 K": -28, "900 K": -28}, "undoped_seebeck_coefficient_with_scattering_by_density_of_states_microvolt_per_K": {"300 K": -172, "600 K": -134, "900 K": -143}, "undoped_seebeck_coefficient_by_axis_microvolt_per_K": {"a": {"300 K": 466, "600 K": 316, "900 K": 246}, "b": {"300 K": -515, "600 K": -215, "900 K": -140}, "c": {"300 K": 4, "600 K": 106, "900 K": 147}}, "undoped_conductivity_over_relaxation_time_1e18_per_ohm_m_s": {"300 K": 3.5e-05, "600 K": 0.033, "900 K": 0.39}, "undoped_conductivity_over_relaxation_time_by_axis_1e18_per_ohm_m_s": {"a": {"300 K": 4.5e-05, "600 K": 0.032, "900 K": 0.3}, "b": {"300 K": 5.5e-05, "600 K": 0.062, "900 K": 0.82}, "c": {"300 K": 5.4e-06, "600 K": 0.0046, "900 K": 0.054}}, "undoped_carriers_of_each_sign_per_cm3": {"300 K": 980000000000000.0, "600 K": 1e+18, "900 K": 1.3e+19}, "fermi_level_below_the_valence_band_top_eV": {"300 K": [-0.13, -0.07, -0.01, 0.11], "600 K": [-0.29, -0.19, -0.07, 0.08], "900 K": [-0.32, -0.29, -0.16, 0.05]}, "conductivity_mass_in_electron_masses": {"300 K": [1.7, 1.7, 1.7, 1.8], "600 K": [1.8, 1.8, 1.8, 2.0], "900 K": [2.0, 2.0, 2.1, 2.2]}, "seebeck_mass_in_electron_masses": {"300 K": [2.9, 2.9, 3.0, 3.1], "600 K": [2.9, 2.9, 2.9, 2.8], "900 K": [2.8, 2.8, 2.8, 2.7]}, "highest_power_factor_over_relaxation_time_1e10_W_per_m_K2_s": {"300 K": 13, "600 K": 29, "900 K": 42}, "doping_at_that_power_factor_per_cm3": {"300 K": 6e+20, "600 K": 8e+20, "900 K": 1e+21}, "seebeck_coefficient_at_that_power_factor_microvolt_per_K": {"300 K": 121, "600 K": 160, "900 K": 182}, "gap_of_these_bands_eV": 0.61}, "structure": {"cell": {"a": 9.555, "b": 3.509, "c": 11.871}, "sites": [["Cu", "4c", 0.2289, 0.25, 0.2138], ["Ta", "4c", 0.3937, 0.25, 0.8679], ["S", "4c", 0.2765, 0.25, 0.4011], ["S", "4c", 0.4196, 0.25, 0.0985], ["S", "4c", 0.4164, 0.25, 0.6765]], "relaxed_in": "r²SCAN", "starting_structure": "a measured one from the Crystallography Open Database"}, "ground_state": {"method": "r²SCAN", "program": "dft", "energy_above_hull_meV_per_atom": 0, "magnetic_order": "none"}, "notes_on_the_results": {"notes": ["The undoped crystal's own electrons and holes change the coefficient by 10 μV/K or more up to 10¹⁹ per cm³ at 600 K and up to 10²⁰ at 900 K, and the second set's often at heavier doping and lower temperature too. Those values, of which some even have their sign reversed, hang on the gap, and on giving electrons and holes the same relaxation time. r²SCAN usually makes a gap too narrow.", "The bands have a gap of 0.61 eV, against a gap of 0.62 eV without spin–orbit coupling.", "Within 0.3 eV of their top, the valence bands have maxima at a point near k = (0, 0.06, 0) (2 valleys), at the zone-boundary point k = (0, 0, 0.5) (one valley, 0.03 eV lower), at Γ (one valley, 0.11 eV lower), at a point near k = (0, 0, 0.39) (2 valleys, 0.21 eV lower) and further off at other points. Here k is in the reciprocal axes of the conventional cell. Valleys with a barrier of under 15 meV between them count as one. Where two bands cross, the interpolation can make the crossing look like a valley.", "The sums count the calculated bands' states within 1.2 eV of the band edges, with BoltzTraP2's limit on the Fermi function's argument (fd._FD_XMAX) set to 60. For the second set, our script finds the mean squared velocity at each energy in bins of 0.005 meV, on up to eight randomly shifted k-meshes.", "BoltzTraP2 interpolated the bands from 490 k-points that symmetry leaves distinct, and misses further points near the edges by about 1 meV. The crystal's lattice planes lie up to 11.9 Å apart, so each k-point near a band edge was put on a line of 16 across the zone, at right angles to those planes. As a check, the sums were repeated with lines of half as many, and with a Fourier series that is smoother from one line to the next, each time with other random shifts. That changes the given tables of Seebeck coefficients and conductivities by 3% or less, with a coefficient's size taken as at least 86 μV/K and at most 500.", "The highest power factor is sought among the dopings of 10¹⁷ to 10²¹ per cm³ that give the coefficient the carriers' own sign, and leave the Fermi level within 0.5 eV of the gap. At 900 K it is still rising at one of those limits."]}, "run_times": {"this_property": ["r²SCAN+SOC single point with band energies, 3 runs (20 atoms, 60 k-points): from 28 s (bands at 28 k-points) to 1.7 min (bands at 106 k-points) on 16 vCPUs (AMD EPYC), summing to 2.9 min.", "r²SCAN+SOC single point with band energies, 2 runs (20 atoms, 60 k-points): 3.4 min (bands at 161 k-points) and 3.5 min (bands at 162 k-points) on 16 vCPUs (Intel Xeon).", "BoltzTraP2, band interpolation and Boltzmann transport, 3 runs (20 atoms, 18 bands): from 12 s (261 irreducible k-points) to 20 s (490 irreducible k-points) on 4 vCPUs (AMD EPYC), summing to 51 s.", "BoltzTraP2, band interpolation and search for valleys (20 atoms, 18 bands, 173 irreducible k-points): 2 s on 4 vCPUs (AMD EPYC).", "Together these used 2.7 vCPU-hours."]}}